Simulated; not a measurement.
{"formula": "SrCe2PN5", "space_group": "I4/mcm", "property": "refractive index and optical absorption", "method": {"name": "r²SCAN by independent particles, moved to HSE06's gap, without excitons, local fields, phonons or spin–orbit coupling", "program": "dft", "known_error": "In our tests on 54 crystals with direct gaps over 1.2 eV, it missed the refractive index measured below the gap by 3% on average, while Abbe numbers were about a quarter too high, and absorption near the edge was often only half the measured."}, "notes": ["The onsets share the error of HSE06's gap. In our three tests on gaps that end in an empty f level, HSE06 without spin–orbit coupling lay 0 to 1.1 eV above the measured optical gap.", "Coordinates of k are in the reciprocal axes of the conventional cell."], "structure": {"cell": {"a": 6.705, "c": 10.71}, "sites": [["Sr", "4a", 0, 0, 0.25], ["Ce", "8h", 0.1874, 0.6874, 0], ["P", "4b", 0, 0.5, 0.25], ["N", "4c", 0, 0, 0], ["N", "16l", 0.1323, 0.6323, 0.351]], "relaxed_in": "r²SCAN", "starting_structure": "a calculated one from the Alexandria database"}, "values": {"refractive_index_at_long_wavelengths": 3.04, "electronic_permittivity": 9.24, "refractive_index_at_589_nm": 3.87, "refractive_index_at_589_nm_by_polarisation": {"across c": 4.04, "along c": 3.5}, "birefringence_at_long_wavelengths": 0.223, "birefringence_at_589_nm": 0.538, "abbe_number": null, "onset_of_direct_absorption_at_1_per_μm_eV": 1.84, "onset_above_band_gap_eV": 0.36, "onset_of_direct_absorption_at_10_per_μm_eV": 1.97, "direct_absorption_at_589_nm_per_μm": 15, "efficiency_of_an_ideal_solar_cell_0.5_μm_thick_by_direct_absorption_percent": 20.5}, "ground_state": {"method": "r²SCAN", "program": "dft", "energy_above_hull_meV_per_atom": 0, "magnetic_order": "none"}, "notes_on_the_results": {"notes": ["Every transition is moved up by 0.87 eV, which makes the least direct gap 1.63 eV, as in HSE06. The band gap in HSE06 is 1.48 eV, and without phonons nothing is absorbed between the two.", "The transition across r²SCAN's least direct gap, at the zone-boundary point k = (0, 0, 1), is forbidden or nearly so: its Kane energy 2|p|²/m is under 0.01 eV. No transition at that point up to 3.0 eV higher has a mean Kane energy of 1 eV.", "Up to 9 eV, the mean ε₂, smoothed by 0.1 eV, has peaks of 11 at 2.6 eV, 8.7 at 3.5 eV and 5.1 at 6.8 eV.", "Light of 589 nm lies above the direct gap, so the index there is the real part of a complex one, which we haven't tested and which can change fast with the wavelength. The mean index doesn't rise from 656 nm to 486, where it is 4.01 and 3.51, so it has no Abbe number.", "Sunlight (AM1.5G) offers 29.7 mA/cm² above the band gap of 1.48 eV, of which a film 500 nm thick on a mirror, with no reflection at its front, absorbs 19.0 by direct transitions. With only the radiative loss of a perfect absorber with that gap, a film's efficiency would be 20.5%. That is as uncertain as the absorption near the edge.", "The shift exceeds the gap that it corrects, so the strength of the absorption near the edge is uncertain. Local fields, which are strong in a molecule or a molecular ion, would lower the index most along its bonds, and can halve the birefringence. r²SCAN misplaces the f levels of Ce, so the transitions from or to them are unreliable.", "The remaining notes are on the crystal's structure and ground state.", "At its size, the gap in r²SCAN is typically 20 to 40% too narrow, by our tests, and can be under half the real one."]}, "run_times": {"this_property": ["HSE06 single point with band energies (18 atoms, 75 k-points, bands at 4 k-points): 97 s on 16 vCPUs (AMD EPYC).", "r²SCAN single point with independent-particle optics (18 atoms, 128 k-points, 175 bands, k·p interpolation between the k-points): 2.9 min on 4 vCPUs (Intel Xeon).", "r²SCAN single point with independent-particle optics (18 atoms, 128 k-points, 1 k-point for the optics, 82 empty bands): 40 s on 4 vCPUs (Intel Xeon).", "Together these used 40 vCPU-minutes."]}}